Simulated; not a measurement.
{"formula": "La4Bi2AsS", "space_group": "Imma", "property": "plasma frequency and Fermi velocity", "method": {"name": "r²SCAN+rVV10", "program": "The DFT code and BoltzTraP2 26.3.1", "known_error": "In our tests on 28 metals, its plasma frequencies missed the measured ones by 13% in the median and were mostly too high, most of all in the magnets Fe and FeSn, at 1.7 and 2.6 times the measured."}, "notes": ["BoltzTraP2 interpolated the bands from 195 irreducible k-points. The sums over the Fermi surface are at 300 K, without spin–orbit coupling. The plasma frequency is Drude's, unscreened. All electrons are taken to have one mean free path λ, which isn't calculated. Correlations that make electrons heavier are left out."], "values": {"plasma_frequency_eV": 2.74, "rms_fermi_velocity_1e5_m_per_s": 5.1, "resistivity_times_mean_free_path_1e-16_ohm_m2": 34.6, "lowest_plasma_frequency_eV": 2.68, "highest_plasma_frequency_eV": 2.78, "resistivity_times_mean_free_path_along_best_axis_1e-16_ohm_m2": 33.4, "resistivity_times_mean_free_path_along_worst_axis_1e-16_ohm_m2": 35.9}, "structure": {"cell": {"a": 8.919, "b": 8.984, "c": 12.64}, "sites": [["La", "8h", 0, 0.0142, 0.7429], ["La", "8i", 0.2359, 0.25, 0.5072], ["Bi", "4a", 0, 0, 0], ["Bi", "4c", 0.25, 0.25, 0.25], ["As", "4d", 0.25, 0.25, 0.75], ["S", "4b", 0, 0, 0.5]], "relaxed_in": "r²SCAN+rVV10", "starting_structure": "a calculated one from the Alexandria database"}, "ground_state": {"method": "r²SCAN+rVV10", "program": "dft", "energy_above_hull_meV_per_atom": 48, "magnetic_order": "none"}, "notes_on_the_results": {"notes": ["The plasma frequency is 2.78 eV along b, 2.74 along a and 2.68 along c, with a root mean square of 2.74. On their own k-mesh, these sums have 0.35 states per eV and atom at the Fermi level.", "The resistivity times λ is 33.4 × 10⁻¹⁶ Ω m² along b, 34.6 along a and 35.9 along c, with a harmonic mean of 34.6."]}, "run_times": {"this_property": ["r²SCAN+rVV10 single point with band energies, 5 runs (16 atoms, 5×5×5 k-mesh): from 16 s (bands at 77 k-points) to 1.7 min (bands at 320 k-points) on 16 vCPUs, summing to 3.6 min.", "BoltzTraP2, band interpolation and Boltzmann transport, 3 runs (16 atoms, 4 bands): from 2 s (33 irreducible k-points) to 2 s (195 irreducible k-points) on 4 vCPUs (AMD EPYC), summing to 6 s.", "Together these used 58 vCPU-minutes."]}}